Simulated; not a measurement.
{"formula": "Zr2NbAu", "space_group": "P4/mmm", "property": "Mössbauer parameters", "of": {"nucleus": "197Au"}, "method": {"name": "r²SCAN", "program": "dft", "known_error": "Those of linear gold(I) were 11 to 38% too small, and those of square-planar gold(III) up to 1.9 mm/s off, most of all where the measured one is near zero."}, "notes": ["Spin–orbit coupling is left out, which can move the gradients at and beside Au. In our tests it moved some heavy elements' by next to nothing, and Bi's in Bi₂Se₃ by over half.", "The line was fitted to shifts from −1.47 to +2.45 mm/s, so one outside that range may be further off."], "values": {"sites": {"Au": {"isomer_shift_mm_per_s": null, "quadrupole_splitting_mm_per_s": -2.85, "Vzz_1e21_V_per_m2": -26.9, "asymmetry": 0, "Vzz_axis": "along c"}}}, "structure": {"cell": {"a": 3.45, "c": 6.71}, "sites": [["Zr", "2g", 0, 0, 0.244], ["Nb", "1c", 0.5, 0.5, 0], ["Au", "1d", 0.5, 0.5, 0.5]], "relaxed_in": "r²SCAN", "starting_structure": "a calculated one from the Alexandria database"}, "ground_state": {"method": "r²SCAN", "program": "dft", "energy_above_hull_meV_per_atom": 40, "magnetic_order": "none"}, "notes_on_the_results": {"notes": ["The parameters are for atoms at rest. Velocities are for the γ ray of 77.3 keV. The splitting has the sign of eQVzz, for the ground level's tabulated quadrupole moment Q of +547 mb (Stone, IAEA, INDC(NDS)-0833, 2021).", "At Au the isomer shift comes out as +5.83 mm/s.", "By Löwdin's projections in the DFT code, Au's d orbitals hold 9.55 electrons, and dxy + dx²−y² − (dxz + dyz)/2 − dz² is +0.03, with z along the axis of Vzz. These counts move charge from anions to cations, so they compare only between sites with like neighbours, and to about 0.03 electron. A positive imbalance makes Vzz more positive, but uneven p orbitals, which aren't counted, often outweigh it.", "The isomer shift is against a source in Pt, from the density at the nucleus by a straight line that is fitted to the measured shifts of 12 sites. It misses those by nearly a fifth of their range, so the shift isn't given as a value."]}, "run_times": {"this_property": ["r²SCAN single point with electric field gradients (4 atoms, 12,288 k-points): 2.6 min on 4 vCPUs (Intel Xeon).", "r²SCAN single point with electric field gradients on a coarser k-mesh as a check (4 atoms, 5,054 k-points): 53 s on 4 vCPUs (Intel Xeon).", "r²SCAN single point (4 atoms, 2,700 k-points): 18 s on 4 vCPUs (AMD EPYC).", "Together these used 15 vCPU-minutes."]}}